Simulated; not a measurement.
{"formula": "Tl2ZrCl5F", "space_group": "I4mm", "property": "refractive index and optical absorption", "method": {"name": "r²SCAN+rVV10 by independent particles, moved to HSE06's gap, without excitons, local fields, phonons or spin–orbit coupling", "program": "dft", "known_error": "In our tests on 54 crystals with direct gaps over 1.2 eV, it missed the refractive index measured below the gap by 3% on average, while Abbe numbers were about a quarter too high, and absorption near the edge was often only half the measured."}, "notes": ["If p, d or f levels of Tl form a band edge, spin–orbit coupling mixes them, which can brighten a weak or forbidden transition, though not one that parity forbids.", "The onsets rest on HSE06's gap, which is too narrow in such halides, and leave out excitons, which lower a real edge and so take back part of that error. In our tests on five, that gap lay from 1.5 eV under the measured edge of absorption to 0.3 above it.", "In our tests on five halides of Tl or Pb, HSE06's gap with the coupling was 0.4 to 1.0 eV narrower than the measured one.", "The remaining notes are on the crystal's structure and ground state.", "The gap of a halide in r²SCAN+rVV10 is typically 25 to 35% too narrow, by our tests."], "values": {"refractive_index_at_long_wavelengths": 1.96, "electronic_permittivity": 3.86, "refractive_index_at_589_nm": 2.02, "refractive_index_at_589_nm_by_polarisation": {"across c": 2.02, "along c": 2.01}, "birefringence_at_long_wavelengths": 0.013, "birefringence_at_589_nm": 0.016, "abbe_number": 25, "onset_of_direct_absorption_at_1_per_μm_eV": 4.82, "onset_above_band_gap_eV": 0.5, "onset_of_direct_absorption_at_10_per_μm_eV": 5.08, "direct_absorption_at_589_nm_per_μm": 0, "efficiency_of_an_ideal_solar_cell_0.5_μm_thick_by_direct_absorption_percent": 0.0}, "structure": {"cell": {"a": 7.05, "c": 9.457}, "sites": [["Tl", "4b", 0, 0.5, 0], ["Zr", "2a", 0, 0, 0.2542], ["Cl", "2a", 0, 0, 0.9927], ["Cl", "8c", 0.2485, 0.2485, 0.247], ["F", "2a", 0, 0, 0.4603]], "relaxed_in": "r²SCAN+rVV10", "starting_structure": "a calculated one from the Alexandria database"}, "ground_state": {"method": "r²SCAN+rVV10", "program": "dft", "energy_above_hull_meV_per_atom": 41, "magnetic_order": "none"}, "notes_on_the_results": {"notes": ["Every transition is moved up by 0.75 eV, which makes the least direct gap 4.50 eV, as in HSE06. The band gap in HSE06 is 4.32 eV, and without phonons nothing is absorbed between the two.", "The transition across r²SCAN+rVV10's least direct gap, at Γ, is weak: its Kane energy 2|p|²/m is 0.02 eV, as a mean over polarisations (0.04 across c and 0.00 along c). That is summed over the 2 transitions within about 0.03 eV of the lowest. The first transition at that point whose mean Kane energy is 1 eV or more lies 0.55 eV higher.", "Direct absorption that is under 1 per μm, but can still matter in a thick piece, begins at the least direct gap of 4.50 eV.", "The polarisations' onsets lie close together: their spread, from where one reaches 1 per μm to where all do, is 0.05 eV.", "Up to 12 eV, the mean ε₂, smoothed by 0.1 eV, has peaks of 4.3 at 5.3 eV and 6.3 at 7.1 eV."]}, "run_times": {"this_property": ["HSE06 single point with band energies (9 atoms, 3×3×3 k-mesh, bands at 4 k-points): 11 s on 16 vCPUs (Intel Xeon).", "r²SCAN+rVV10 single point with independent-particle optics (9 atoms, 75 k-points, 88 bands, k·p interpolation between the k-points): 40 s on 4 vCPUs (Intel Xeon).", "r²SCAN+rVV10 single point with independent-particle optics (9 atoms, 75 k-points, 1 k-point for the optics, 27 empty bands): 25 s on 4 vCPUs (Intel Xeon).", "Together these used 7.3 vCPU-minutes."]}}